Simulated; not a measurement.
{"formula": "BaSrGaGeN", "space_group": "P2_1/m", "property": "Seebeck coefficient against doping and temperature", "of": {"carriers": "holes"}, "method": {"name": "Boltzmann equation at a constant relaxation time, on r²SCAN's bands with spin–orbit coupling and without rVV10", "program": "The DFT code and BoltzTraP2 26.3.1", "known_error": "In our tests on six undoped semimetals at 300 K, it had the wrong sign in four, and missed the measured coefficients by 9 to 177 μV/K. In later tests with the DFT code on ScAs and WSi₂, whose bands overlap by over 1 eV, it had the right signs, and missed their small coefficients by up to 7 μV/K. In our tests on 18 doped crystals with gaps under 1 eV in r²SCAN, it missed 76 measured coefficients by 24 μV/K in the median, and nine in ten by under 100."}, "notes": ["BoltzTraP2 interpolated the bands from 642 k-points that symmetry leaves distinct, and misses further points near the edges by about 2 meV.", "The undoped values hang on the gap, and the coefficient above all on the assumption that electrons and holes have the same relaxation time.", "Each mass is that of one parabolic band with as many holes and the same conductivity or Seebeck coefficient. Those are of the holes alone, and count the undoped crystal's own among them.", "While one sign of carrier conducts, the coefficient depends on how the relaxation time changes with energy, and not on its length. The second set of values has scattering in proportion to the density of states, which in doped crystals missed measurements by more, nearly always falling short, and sometimes had the wrong sign.", "The highest power factor is sought among the dopings of 10¹⁷ to 10²¹ per cm³ that give the coefficient the carriers' own sign, and leave the Fermi level within 0.5 eV of the gap.", "Doping only moves the Fermi level in the static crystal's bands, which is crude at 10²¹ per cm³. Phonon drag and polarons are left out, and whether the crystal can be so doped or so heated isn't calculated."], "caution": "Some of these results are doubtful; see the notes after them.", "structure": {"cell": {"a": 7.057, "b": 4.111, "c": 9.007, "beta": 108.74}, "sites": [["Ba", "2e", 0.2078, 0.25, 0.4621], ["Sr", "2e", 0.1854, 0.25, 0.881], ["Ga", "2e", 0.5362, 0.25, 0.236], ["Ge", "2e", 0.6692, 0.25, 0.8103], ["N", "2e", 0.8179, 0.25, 0.3172]], "relaxed_in": "r²SCAN+rVV10", "starting_structure": "a calculated one from the Open Quantum Materials Database"}, "values": {"net_doping_per_cm3": [1e+18, 1e+19, 1e+20, 1e+21], "seebeck_coefficient_microvolt_per_K": {"300 K": [169, 244, 107, 11], "600 K": [94, 129, 156, 30], "900 K": [73, 86, 143, 53]}, "seebeck_coefficient_with_scattering_by_density_of_states_microvolt_per_K": {"300 K": [168, 189, 76, -14], "600 K": [106, 126, 124, -9], "900 K": [96, 103, 125, 3]}, "seebeck_coefficient_by_axis_microvolt_per_K": {"best conducting": {"300 K": [259, 256, 108, 11], "600 K": [180, 197, 162, 30], "900 K": [150, 157, 169, 53]}, "second": {"300 K": [-168, 187, 102, 14], "600 K": [-186, -134, 117, 26], "900 K": [-179, -166, 11, 51]}, "third": {"300 K": [-174, -112, 37, 51], "600 K": [-176, -190, -194, 183], "900 K": [-182, -186, -275, 238]}}, "conductivity_over_relaxation_time_1e18_per_ohm_m_s": {"300 K": [0.5, 1.3, 11, 64], "600 K": [3.3, 3.6, 10, 62], "900 K": [7.5, 7.8, 12, 58]}, "conductivity_over_relaxation_time_by_axis_1e18_per_ohm_m_s": {"best conducting": {"300 K": [1.2, 3.4, 30, 190], "600 K": [7.5, 8.6, 29, 180], "900 K": [17, 18, 32, 170]}, "second": {"300 K": [0.22, 0.32, 2.5, 5.4], "600 K": [1.6, 1.4, 2.3, 6.4], "900 K": [3.5, 3.4, 3.0, 7.2]}, "third": {"300 K": [0.095, 0.069, 0.19, 0.19], "600 K": [0.73, 0.66, 0.28, 0.34], "900 K": [1.8, 1.7, 0.98, 0.6]}}, "undoped_seebeck_coefficient_microvolt_per_K": {"300 K": 123, "600 K": 89, "900 K": 72}, "undoped_seebeck_coefficient_with_scattering_by_density_of_states_microvolt_per_K": {"300 K": 138, "600 K": 103, "900 K": 96}, "undoped_seebeck_coefficient_by_axis_microvolt_per_K": {"best conducting": {"300 K": 234, "600 K": 178, "900 K": 149}, "second": {"300 K": -228, "600 K": -190, "900 K": -180}, "third": {"300 K": -174, "600 K": -176, "900 K": -182}}, "undoped_conductivity_over_relaxation_time_1e18_per_ohm_m_s": {"300 K": 0.47, "600 K": 3.2, "900 K": 7.5}, "undoped_conductivity_over_relaxation_time_by_axis_1e18_per_ohm_m_s": {"best conducting": {"300 K": 1.1, "600 K": 7.4, "900 K": 17}, "second": {"300 K": 0.25, "600 K": 1.6, "900 K": 3.6}, "third": {"300 K": 0.1, "600 K": 0.74, "900 K": 1.8}}, "undoped_carriers_of_each_sign_per_cm3": {"300 K": 2.7e+18, "600 K": 2.1e+19, "900 K": 5.3e+19}, "fermi_level_below_the_valence_band_top_eV": {"300 K": [-0.04, -0.01, 0.09, 0.44], "600 K": [-0.04, -0.03, 0.06, 0.42], "900 K": [-0.04, -0.03, 0.04, 0.38]}, "conductivity_mass_in_electron_masses": {"300 K": [0.24, 0.24, 0.26, 0.44], "600 K": [0.27, 0.27, 0.28, 0.45], "900 K": [0.3, 0.3, 0.31, 0.48]}, "seebeck_mass_in_electron_masses": {"300 K": [0.8, 0.81, 0.84, 0.37], "600 K": [0.79, 0.79, 0.77, 0.51], "900 K": [0.74, 0.73, 0.72, 0.6]}, "highest_power_factor_over_relaxation_time_1e10_W_per_m_K2_s": {"300 K": 13, "600 K": 26, "900 K": 33}, "doping_at_that_power_factor_per_cm3": {"300 K": 6e+19, "600 K": 1e+20, "900 K": 2e+20}, "seebeck_coefficient_at_that_power_factor_microvolt_per_K": {"300 K": 135, "600 K": 138, "900 K": 124}, "gap_of_these_bands_eV": 0.1}, "ground_state": {"method": "r²SCAN+rVV10", "program": "dft", "energy_above_hull_meV_per_atom": 19, "magnetic_order": "none"}, "notes_on_the_results": {"notes": ["The undoped crystal's own electrons and holes change the coefficient by 10 μV/K or more up to 10¹⁹ per cm³ at 300 K, up to 10²⁰ at 600 K and up to 10²⁰ at 900 K, and the second set's often at heavier doping and lower temperature too. Those values hang on the gap, and on giving electrons and holes the same relaxation time. r²SCAN usually makes a gap too narrow. HSE06 gives these bands a gap of 0.37 eV.", "The bands have a gap of 0.10 eV, against a gap of 0.10 eV without spin–orbit coupling. A narrow gap or an overlap can change much with the method, and these results with it.", "Within 0.3 eV of their top, the valence bands have maxima at Γ (one valley).", "The values without an axis are for grains of all orientations side by side. In so low a symmetry the axes are the conductivity's principal ones, which are found anew at each doping and temperature. It can conduct under 5% as well along the second and along the third as it does at best, so the coefficient there is of little use, and a few carriers of the other sign can set it.", "The remaining notes are on the crystal's structure and ground state.", "In r²SCAN+rVV10, a gap as narrow as this crystal's is often half the real one, or less."]}, "run_times": {"this_property": ["r²SCAN single point, 2 runs (10 atoms): 8 s (36 k-points) and 18 s (144 k-points) on 4 vCPUs (AMD EPYC).", "r²SCAN single point with band energies (10 atoms, 96 k-points, bands at 155 k-points): 13 s on 16 vCPUs (AMD EPYC).", "r²SCAN single point with band energies, 2 runs (10 atoms, 96 k-points): 20 s (bands at 19 k-points) and 26 s (bands at 36 k-points) on 4 vCPUs (AMD EPYC).", "r²SCAN+SOC single point with band energies, 4 runs (10 atoms, 72 k-points): from 19 s (bands at 49 k-points) to 53 s (bands at 257 k-points) on 16 vCPUs (AMD EPYC), summing to 2.6 min.", "BoltzTraP2, band interpolation and Boltzmann transport (10 atoms, 6 bands, 642 irreducible k-points): 18 s on 4 vCPUs (AMD EPYC).", "BoltzTraP2, band interpolation and search for valleys (10 atoms, 6 bands, 642 irreducible k-points): 17 s on 4 vCPUs (AMD EPYC).", "Together these used 52 vCPU-minutes."]}}